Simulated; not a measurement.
{"formula": "KAgZnCl5", "space_group": "C2/c", "property": "electric field gradients and quadrupole couplings", "method": {"name": "r²SCAN+rVV10", "program": "dft", "known_error": "In our tests on 74 crystals, none a known magnet or with a U, 83 quadrupole couplings lay typically 10% from the measured ones, but small ones can be far off, and in four salts with nearly degenerate d orbitals Fe's Mössbauer splittings were mostly 1.6 to 3 times too large."}, "notes": ["The gradients are for atoms at rest. Vzz is the tensor's principal value of largest size. A coupling is the size of eQVzz/h, for the isotope's tabulated quadrupole moment Q (Stone, IAEA, INDC(NDS)-0833, 2021). A site's number counts its element's sites in the structure's order.", "The gradients are those of the magnetic state, whose order, uneven filling of the orbitals or slight distortion can give a site a gradient or an asymmetry that the structure's symmetry forbids. Where it makes a site's atoms differ, the largest is given. An NQR line leaves out the hyperfine field of that order, which would split it.", "The remaining notes are on the crystal's structure and ground state.", "r²SCAN+rVV10 can choose the wrong magnetic order, or give one to a crystal that really has none."], "caution": "Some of these results are doubtful; see the notes after them.", "values": {"sites": {"K": {"Vzz_1e21_V_per_m2": 1.48, "asymmetry": 0.66, "isotope": "39K", "quadrupole_coupling_size_MHz": 2.16, "highest_NQR_line_MHz": 1.15}, "Ag": {"Vzz_1e21_V_per_m2": -9.11, "asymmetry": 0.82}, "Zn": {"Vzz_1e21_V_per_m2": -3.07, "asymmetry": 0.91, "isotope": "67Zn", "quadrupole_coupling_size_MHz": 9.06, "highest_NQR_line_MHz": 2.43}, "Cl1": {"Vzz_1e21_V_per_m2": 25.6, "asymmetry": 0.31, "Vzz_axis": "along c", "isotope": "35Cl", "quadrupole_coupling_size_MHz": 50.6, "highest_NQR_line_MHz": 25.7}, "Cl2": {"Vzz_1e21_V_per_m2": 11.1, "asymmetry": 0.12, "Vzz_axis": "towards a neighbouring Zn", "isotope": "35Cl", "quadrupole_coupling_size_MHz": 21.9, "highest_NQR_line_MHz": 11.0}, "Cl3": {"Vzz_1e21_V_per_m2": 14.0, "asymmetry": 0.47, "Vzz_axis": "at 30° to its shortest bond (to Zn)", "isotope": "35Cl", "quadrupole_coupling_size_MHz": 27.7, "highest_NQR_line_MHz": 14.4}}}, "structure": {"cell": {"a": 8.35, "b": 11.867, "c": 9.012, "beta": 112.25}, "sites": [["K", "4e", 0, 0.3372, 0.25], ["Ag", "4a", 0, 0, 0], ["Zn", "4e", 0, 0.6756, 0.25], ["Cl", "4e", 0, 0.0699, 0.25], ["Cl", "8f", 0.1129, 0.2238, 0.6051], ["Cl", "8f", 0.1863, 0.4436, 0.9394]], "relaxed_in": "r²SCAN+rVV10", "starting_structure": "a calculated one from the Alexandria database"}, "ground_state": {"method": "r²SCAN+rVV10", "program": "dft", "energy_above_hull_meV_per_atom": 32, "magnetic_order": "antiferromagnetic"}, "notes_on_the_results": {"notes": ["By Löwdin's projections, Cl1's p orbital along the axis of Vzz holds 1.57 electrons, and the two across it 1.95 each on average; Cl2's p orbital along the axis of Vzz holds 1.80 electrons, and the two across it 1.95 each on average; Cl3's p orbital along the axis of Vzz holds 1.73 electrons, and the two across it 1.94 each on average. These counts move charge from anions to cations, so they compare only between sites with like neighbours, and to about 0.03 electron. In our tests such counts followed large changes of a gradient, but not always those of about 10%.", "Where the asymmetry is near 1, Vzz's sign and axis say little.", "The remaining notes are on the crystal's structure and ground state.", "In r²SCAN+rVV10, a gap as narrow as this crystal's is often half the real one, or less."]}, "run_times": {"this_property": ["r²SCAN+rVV10 single point with electric field gradients (16 atoms, 100 k-points, spin-polarised): 74 s on 16 vCPUs (Intel Xeon).", "r²SCAN+rVV10 single point (16 atoms, 100 k-points, spin-polarised): 1.7 min on 16 vCPUs (Intel Xeon).", "Together these used 47 vCPU-minutes."]}}